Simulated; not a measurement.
{"formula": "SrPtSn3", "space_group": "I4mm", "property": "electric field gradients and quadrupole couplings", "method": {"name": "r²SCAN", "program": "dft", "known_error": "These runs use's own PAW data, which differ from the ground state's."}, "notes": ["The gradients are for atoms at rest. Vzz is the tensor's principal value of largest size. A coupling is the size of eQVzz/h, for the isotope's tabulated quadrupole moment Q (Stone, IAEA, INDC(NDS)-0833, 2021). A site's number counts its element's sites in the structure's order.", "Spin–orbit coupling is left out, which can move the gradients at and beside Pt and Sn. In our tests it moved some heavy elements' by next to nothing, and Bi's in Bi₂Se₃ by over half.", "We haven't compared a gradient at Pt with measurement, so the known error doesn't cover it."], "caution": "Some of these results are doubtful; see the notes after them.", "structure": {"cell": {"a": 4.851, "c": 11.167}, "sites": [["Sr", "2a", 0, 0, 0], ["Pt", "2a", 0, 0, 0.3502], ["Sn", "2a", 0, 0, 0.5832], ["Sn", "4b", 0, 0.5, 0.2481]], "relaxed_in": "r²SCAN", "starting_structure": "a calculated one from the Alexandria database"}, "values": {"sites": {"Sr": {"Vzz_1e21_V_per_m2": 1.46, "asymmetry": 0.0, "isotope": "87Sr", "quadrupole_coupling_size_MHz": 10.8, "highest_NQR_line_MHz": 1.8}, "Pt": {"Vzz_1e21_V_per_m2": -6.41, "asymmetry": 0.0, "Vzz_axis": "along c (towards a neighbouring Sn)"}, "Sn1": {"Vzz_1e21_V_per_m2": -13.1, "asymmetry": 0.0}, "Sn2": {"Vzz_1e21_V_per_m2": 19.7, "asymmetry": 0.04}}}, "ground_state": {"method": "r²SCAN", "program": "dft", "energy_above_hull_meV_per_atom": 0, "magnetic_order": "none"}, "notes_on_the_results": {"notes": ["By Löwdin's projections in the DFT code, Pt's d orbitals hold 9.08 electrons, and dxy + dx²−y² − (dxz + dyz)/2 − dz² is −0.06, with z along the axis of Vzz. These counts move charge from anions to cations, so they compare only between sites with like neighbours, and to about 0.03 electron. A positive imbalance makes Vzz more positive, but uneven p orbitals, which aren't counted, often outweigh it.", "The gradient at Pt is what is left of large parts that cancel.", "At Sr, Sn1 and Sn2, a coarser mesh of k-points may change the gradient by up to a quarter, or by 0.04 × 10²¹ V/m² where it is small."]}, "run_times": {"this_property": ["r²SCAN single point with electric field gradients (5 atoms, 3,200 k-points): 52 s on 4 vCPUs (Intel Xeon).", "r²SCAN single point with electric field gradients on a coarser k-mesh as a check (5 atoms, 1,600 k-points): 2.0 min on 4 vCPUs (Intel Xeon).", "r²SCAN single point (5 atoms, 800 k-points): 24 s on 4 vCPUs (AMD EPYC).", "Together these used 13 vCPU-minutes."]}}